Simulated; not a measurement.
{"formula": "Ca2MgIr2", "space_group": "C2/c", "property": "a calculation that gave no result", "of": {"calculation": "magnetocrystalline anisotropy", "settings": {"functional": "r2SCAN", "self-consistent": false}}, "method": {"name": "magnetocrystalline anisotropy, for the crystal as relaxed in r²SCAN", "program": "dft"}, "caution": "The crystal's structure or ground state is in some doubt; see the notes after the results.", "structure": {"cell": {"a": 9.796, "b": 5.671, "c": 8.049, "beta": 103.67}, "sites": [["Ca", "8f", 0.1496, 0.1416, 0.1486], ["Mg", "4e", 0, 0.6103, 0.25], ["Ir", "8f", 0.1391, 0.354, 0.5089]], "relaxed_in": "r²SCAN", "starting_structure": "a calculated one from the Alexandria database"}, "ground_state": {"method": "r²SCAN", "program": "dft", "energy_above_hull_meV_per_atom": 49, "magnetic_order": "ferromagnetic", "kind_of_order_is_decided_in_this_method": false}, "notes_on_the_results": {"notes": ["The anisotropy is not settled, since the spins' response to spin–orbit coupling could not be solved.", "The remaining notes are on the crystal's structure and ground state.", "Another structure of this formula, one from Alexandria in space group Immm, lies 34 meV per atom below the crystal.", "The magnetic order is undecided, since the lowest states are too close to rank with confidence. DFT often gives a metal weak moments that the real one lacks, so this one's may not be real."]}, "run_times": {"this_calculation": ["r²SCAN single point with force-theorem magnetic anisotropy, stopped by an error (10 atoms, 192 k-points, spin-polarised): 42 s on 16 vCPUs (AMD EPYC)."]}}